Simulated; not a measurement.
{"series": "On fluorides and fluorinated surfaces, a metal atom takes 3 CH₃COO in exchange for the surface's halide", "what_changes": "the surface", "about": "These values are gathered from the members' own records, and the series may have further members that aren't given here. A pair of members is compared in the methods that have both. The methods disagree on it if two put it in opposite orders, each by more than any stated margin, and it's otherwise too close to tell if one is within that margin. Signs are counted likewise. A percentage is null where the mean size is within the margin. Agreement between methods doesn't show that they're right.", "quantities": [{"quantity": "the energy to take up the last ligand from its acid, in eV", "methods_and_checks": ["A model of a step in thermal atomic layer etching. Materials and reagents are varied systematically, so this pair needn't be a known or workable etch. Each value is the energy of its equation's right side less the left, so a large positive one is a very unfavourable step. What isn't in square brackets is a gas. Each gas is the one written molecule, though some would condense or form dimers, as those of Al and Ga do strongly. Plane-wave PAW DFT, with no zero-point terms. Learned potentials proposed the structures, r²SCAN+rVV10 converged them, and any other method is a single point on those. RPBE has no dispersion term, so can put a state that dispersion binds, as it does a large adsorbed molecule, far too high. This sort missed our check against the temperatures at which chlorosilanes and TiCl₄ begin to etch fluoride powders, which tests only an order. Over 17 cases, the energy of an atom's whole removal from one flat face in r²SCAN+rVV10 put 28 of 38 like pairs (74%) in the measured order, where the mark was 75% and chance gives 50%. Those cases rest on seven slabs, and no other ligand or sort of surface was tested. With two or more ligands on the atom, one search alone can miss a far lower form. "], "members": [{"member": "HfF₄(100)", "note": "[Hf with 2 CH₃COO] + CH₃COOH → [Hf with 3 CH₃COO] + HF.", "r²SCAN+rVV10": -0.4, "HSE06-D3(BJ)": -0.36, "rev-vdW-DF2": -0.28, "RPBE": 0.37, "ωB97M-V": -0.49}, {"member": "LaF₃(0001)", "note": "[La with 2 CH₃COO] + CH₃COOH → [La with 3 CH₃COO] + HF.", "r²SCAN+rVV10": -0.08, "HSE06-D3(BJ)": -0.25, "rev-vdW-DF2": -0.11, "RPBE": 0.21, "ωB97M-V": -0.19}, {"member": "ScF₃(100) at its fivefold site", "note": "[Sc with 2 CH₃COO] + CH₃COOH → [Sc with 3 CH₃COO] + HF. By a learned potential, the surface with 3 CH₃COO on its Sc atom and 3 F fewer is metastable by about 0.8 eV. Its own record lists a doubt.", "r²SCAN+rVV10": 0.17, "HSE06-D3(BJ)": 0.33, "rev-vdW-DF2": 0.37, "RPBE": 1.17, "ωB97M-V": 0.16}, {"member": "SnF₄(001)", "note": "[Sn with 2 CH₃COO] + CH₃COOH → [Sn with 3 CH₃COO] + HF. With 3 CH₃COO, the Sn atom has moved 2.3 Å from its site, and is already partly removed.", "r²SCAN+rVV10": -0.01, "HSE06-D3(BJ)": -0.15, "rev-vdW-DF2": -0.04, "RPBE": -0.01, "ωB97M-V": -0.04}, {"member": "fluorinated bixbyite In₂O₃(111), with 3.4 F per nm²", "note": "[In with 2 CH₃COO] + CH₃COOH → [In with 3 CH₃COO] + HF. By a learned potential, the surface with 3 CH₃COO on its In atom and 3 F fewer is metastable by about 1.2 eV.", "r²SCAN+rVV10": -0.14, "HSE06-D3(BJ)": -0.19, "rev-vdW-DF2": -0.02, "RPBE": 0.64, "ωB97M-V": -0.21}, {"member": "fluorinated monoclinic HfO₂(-111), with 18.3 F per nm²", "note": "[Hf with 2 CH₃COO] + CH₃COOH → [Hf with 3 CH₃COO] + HF. It starts from a rebuilt surface, 1.19 eV below the prepared one in r²SCAN+rVV10, in which the Hf atom has already come out onto the surface, 6.3 Å from its site, and has 6 F as neighbours. An O and an F have also traded sites 8 Å from that atom, which gives 0.2 eV of that gain. With 2 CH₃COO, 1 of the surface's own O has changed site. That state's energy includes this, on which the methods can differ much. With 2 CH₃COO, the Hf atom has moved 5.9 Å from its place in the rebuilt surface. With 3 CH₃COO, 1 of the surface's own O has changed site. That state's energy includes this, on which the methods can differ much. With 3 CH₃COO, the Hf atom has moved 5.7 Å from its place in the rebuilt surface. The whole face can rebuild to a lower form. Its own record lists a doubt.", "r²SCAN+rVV10": -0.42, "HSE06-D3(BJ)": -0.32, "rev-vdW-DF2": -0.27, "RPBE": 0.64, "ωB97M-V": -0.6}, {"member": "fluorinated monoclinic ZrO₂(-111), with 18.0 F per nm²", "note": "[Zr with 2 CH₃COO] + CH₃COOH → [Zr with 3 CH₃COO] + HF. It starts from a rebuilt surface, 0.85 eV below the prepared one in r²SCAN+rVV10, in which the Zr atom has already come out onto the surface, 6.4 Å from its site, and has 6 F as neighbours. An O and an F have also traded sites 8 Å from that atom, which gives 0.2 eV of that gain. With 2 CH₃COO, 2 of the surface's own O have changed site. That state's energy includes this, on which the methods can differ much. With 2 CH₃COO, the Zr atom has sunk back towards the slab, which undoes part of the rebuilding. With 3 CH₃COO, 1 of the surface's own O has changed site. That state's energy includes this, on which the methods can differ much. With 3 CH₃COO, the Zr atom has moved 5.7 Å from its place in the rebuilt surface. The whole face can rebuild to a lower form. Its own record lists a doubt.", "r²SCAN+rVV10": -0.39, "HSE06-D3(BJ)": -0.5, "rev-vdW-DF2": -0.43, "RPBE": -0.09, "ωB97M-V": -0.52}, {"member": "fluorinated α-Al₂O₃(0001), with 10.2 F per nm²", "note": "[Al with 2 CH₃COO] + CH₃COOH → [Al with 3 CH₃COO] + HF. It starts from a rebuilt surface, 0.97 eV below the prepared one in r²SCAN+rVV10, in which the Al atom has moved 5.5 Å and has 3 F and 3 O as neighbours. With 3 CH₃COO, 1 of the surface's own F has gone to a new site, and that state's energy includes this, on which the methods can differ much. Its own record lists a doubt.", "r²SCAN+rVV10": 0.13, "HSE06-D3(BJ)": 0.13, "rev-vdW-DF2": 0.2, "RPBE": 0.78, "ωB97M-V": 0.07}, {"member": "fluorinated α-Al₂O₃(0001), with 15.3 F per nm²", "note": "[Al with 2 CH₃COO] + CH₃COOH → [Al with 3 CH₃COO] + HF. With 2 CH₃COO, the Al atom has moved 1.6 Å from its site, and is already partly removed. With 3 CH₃COO, the Al atom has moved 1.7 Å from its site, and is already partly removed. Its own record lists a doubt.", "r²SCAN+rVV10": -0.68, "HSE06-D3(BJ)": -0.67, "rev-vdW-DF2": -0.61, "RPBE": 0.09, "ωB97M-V": -0.75}, {"member": "fluorinated β-Ga₂O₃(010), with 11.6 F per nm²", "note": "[Ga with 2 CH₃COO] + CH₃COOH → [Ga with 3 CH₃COO] + HF. By a learned potential, the surface with 3 CH₃COO on its Ga atom and 3 F fewer is metastable by about 1.2 eV. The whole face can rebuild to a lower form.", "r²SCAN+rVV10": 0.26, "HSE06-D3(BJ)": 0.27, "rev-vdW-DF2": 0.35, "RPBE": 0.94, "ωB97M-V": 0.23}, {"member": "α-AlF₃(01-12) at its fivefold site", "note": "[Al with 2 CH₃COO] + CH₃COOH → [Al with 3 CH₃COO] + HF. With 3 CH₃COO, 1 of the surface's own F has gone to a new site, and that state's energy includes this, on which the methods can differ much. By a learned potential, the surface with 3 CH₃COO on its Al atom and 3 F fewer is metastable by about 1.9 eV.", "r²SCAN+rVV10": 0.78, "HSE06-D3(BJ)": 0.86, "rev-vdW-DF2": 0.91, "RPBE": 1.75, "ωB97M-V": 0.72}, {"member": "α-AlF₃(01-12) at its sixfold site", "note": "[Al with 2 CH₃COO] + CH₃COOH → [Al with 3 CH₃COO] + HF. By a learned potential, the surface with 3 CH₃COO on its Al atom and 3 F fewer is metastable by about 1.3 eV.", "r²SCAN+rVV10": 0.15, "HSE06-D3(BJ)": 0.21, "rev-vdW-DF2": 0.25, "RPBE": 1.07, "ωB97M-V": 0.1}, {"member": "α-AlF₃(01-12) with one added AlF₃ unit", "note": "No reliable value was found."}, {"member": "β-ZrF₄(100)", "note": "[Zr with 2 CH₃COO] + CH₃COOH → [Zr with 3 CH₃COO] + HF.", "r²SCAN+rVV10": -0.31, "HSE06-D3(BJ)": -0.28, "rev-vdW-DF2": -0.19, "RPBE": 0.44, "ωB97M-V": -0.35}, {"member": "β-ZrF₄(100) with one added ZrF₄ unit", "note": "[Zr with 2 CH₃COO] + CH₃COOH → [Zr with 3 CH₃COO] + HF. It starts from a rebuilt surface, 0.06 eV below the prepared one in r²SCAN+rVV10, in which the Zr atom has 6 F as neighbours. HSE06-D3(BJ), rev-vdW-DF2 and above all RPBE put the prepared surface below the rebuilt one, which shifts their values wherever only one side is rebuilt. Its own record lists a doubt.", "r²SCAN+rVV10": -0.13, "HSE06-D3(BJ)": -0.21, "rev-vdW-DF2": -0.14, "RPBE": 0.22, "ωB97M-V": -0.18}], "agreement": {"margin": 0.03, "all methods but RPBE": {"on_each_member's_sign": {"agree": 12, "disagree": 0, "too_close_to_tell": 2}, "on_each_pair's_order": {"agree": 80, "disagree": 5, "too_close_to_tell": 6}}, "all methods": {"on_each_member's_sign": {"agree": 6, "disagree": 7, "too_close_to_tell": 1}, "on_each_pair's_order": {"agree": 65, "disagree": 21, "too_close_to_tell": 5}}, "HSE06-D3(BJ) against r²SCAN+rVV10": {"on_each_member's_sign": {"agree": 13, "disagree": 0, "too_close_to_tell": 1}, "on_each_pair's_order": {"agree": 81, "disagree": 3, "too_close_to_tell": 7}, "mean_difference": -0.00429, "mean_absolute_difference_as_percent_of_the_mean_size": 25.7, "mean_absolute_difference_in_changes_between_members_as_percent_of_their_mean_size": 26.7}, "rev-vdW-DF2 against r²SCAN+rVV10": {"on_each_member's_sign": {"agree": 12, "disagree": 0, "too_close_to_tell": 2}, "on_each_pair's_order": {"agree": 81, "disagree": 1, "too_close_to_tell": 9}, "mean_difference": 0.0757, "mean_absolute_difference_as_percent_of_the_mean_size": 31.6, "mean_absolute_difference_in_changes_between_members_as_percent_of_their_mean_size": 20.7}, "ωB97M-V against r²SCAN+rVV10": {"on_each_member's_sign": {"agree": 13, "disagree": 0, "too_close_to_tell": 1}, "on_each_pair's_order": {"agree": 83, "disagree": 0, "too_close_to_tell": 8}, "mean_difference": -0.07, "mean_absolute_difference_as_percent_of_the_mean_size": 24.2, "mean_absolute_difference_in_changes_between_members_as_percent_of_their_mean_size": 11.9}, "RPBE against r²SCAN+rVV10": {"on_each_member's_sign": {"agree": 6, "disagree": 7, "too_close_to_tell": 1}, "on_each_pair's_order": {"agree": 65, "disagree": 18, "too_close_to_tell": 8}, "mean_difference": 0.664, "mean_absolute_difference_as_percent_of_the_mean_size": 229.4, "mean_absolute_difference_in_changes_between_members_as_percent_of_their_mean_size": 85.6}}}, {"quantity": "the energy for the atom to leave with its ligands, in eV", "methods_and_checks": ["A model of a step in thermal atomic layer etching. Materials and reagents are varied systematically, so this pair needn't be a known or workable etch. Each value is the energy of its equation's right side less the left, so a large positive one is a very unfavourable step. What isn't in square brackets is a gas. Each gas is the one written molecule, though some would condense or form dimers, as those of Al and Ga do strongly. Plane-wave PAW DFT, with no zero-point terms. Learned potentials proposed the structures, r²SCAN+rVV10 converged them, and any other method is a single point on those. RPBE has no dispersion term, so can put a state that dispersion binds, as it does a large adsorbed molecule, far too high. This sort missed our check against the temperatures at which chlorosilanes and TiCl₄ begin to etch fluoride powders, which tests only an order. Over 17 cases, the energy of an atom's whole removal from one flat face in r²SCAN+rVV10 put 28 of 38 like pairs (74%) in the measured order, where the mark was 75% and chance gives 50%. Those cases rest on seven slabs, and no other ligand or sort of surface was tested. With two or more ligands on the atom, one search alone can miss a far lower form. "], "members": [{"member": "HfF₄(100)", "note": "[Hf with 3 CH₃COO] → [vacancy] + HfF(CH₃COO)₃.", "r²SCAN+rVV10": 5.48, "HSE06-D3(BJ)": 5.04, "rev-vdW-DF2": 4.23, "RPBE": 0.82, "ωB97M-V": 5.65}, {"member": "LaF₃(0001)", "note": "[La with 3 CH₃COO] → [vacancy] + La(CH₃COO)₃.", "r²SCAN+rVV10": 6.36, "HSE06-D3(BJ)": 6.13, "rev-vdW-DF2": 5.43, "RPBE": 2.13, "ωB97M-V": 6.7}, {"member": "ScF₃(100) at its fivefold site", "note": "[Sc with 3 CH₃COO] → [vacancy] + Sc(CH₃COO)₃. By a learned potential, the surface with 3 CH₃COO on its Sc atom and 3 F fewer is metastable by about 0.8 eV. In r²SCAN+rVV10 the vacancy can heal by 0.5 eV. Its own record lists a doubt.", "r²SCAN+rVV10": 5.44, "HSE06-D3(BJ)": 5.68, "rev-vdW-DF2": 4.89, "RPBE": 3.12, "ωB97M-V": 5.58}, {"member": "SnF₄(001)", "note": "[Sn with 3 CH₃COO] → [vacancy] + SnF(CH₃COO)₃. With 3 CH₃COO, the Sn atom has moved 2.3 Å from its site, and is already partly removed.", "r²SCAN+rVV10": 3.98, "HSE06-D3(BJ)": 3.54, "rev-vdW-DF2": 2.95, "RPBE": 0.67, "ωB97M-V": 3.9}, {"member": "fluorinated bixbyite In₂O₃(111), with 3.4 F per nm²", "note": "[In with 3 CH₃COO] → [vacancy] + In(CH₃COO)₃. By a learned potential, the surface with 3 CH₃COO on its In atom and 3 F fewer is metastable by about 1.2 eV.", "r²SCAN+rVV10": 5.5, "HSE06-D3(BJ)": 5.33, "rev-vdW-DF2": 4.29, "RPBE": 1.33, "ωB97M-V": 5.82}, {"member": "fluorinated monoclinic HfO₂(-111), with 18.3 F per nm²", "note": "[Hf with 3 CH₃COO] → [vacancy] + HfF(CH₃COO)₃. It starts from a rebuilt surface, 1.19 eV below the prepared one in r²SCAN+rVV10, in which the Hf atom has already come out onto the surface, 6.3 Å from its site, and has 6 F as neighbours. An O and an F have also traded sites 8 Å from that atom, which gives 0.2 eV of that gain. With 3 CH₃COO, 1 of the surface's own O has changed site. That state's energy includes this, on which the methods can differ much. With 3 CH₃COO, the Hf atom has moved 5.7 Å from its place in the rebuilt surface. The whole face can rebuild to a lower form. Its own record lists a doubt.", "r²SCAN+rVV10": 4.43, "HSE06-D3(BJ)": 4.27, "rev-vdW-DF2": 3.48, "RPBE": 0.27, "ωB97M-V": 4.69}, {"member": "fluorinated monoclinic ZrO₂(-111), with 18.0 F per nm²", "note": "[Zr with 3 CH₃COO] → [vacancy] + ZrF(CH₃COO)₃. It starts from a rebuilt surface, 0.85 eV below the prepared one in r²SCAN+rVV10, in which the Zr atom has already come out onto the surface, 6.4 Å from its site, and has 6 F as neighbours. An O and an F have also traded sites 8 Å from that atom, which gives 0.2 eV of that gain. With 3 CH₃COO, 1 of the surface's own O has changed site. That state's energy includes this, on which the methods can differ much. With 3 CH₃COO, the Zr atom has moved 5.7 Å from its place in the rebuilt surface. The whole face can rebuild to a lower form. Its own record lists a doubt.", "r²SCAN+rVV10": 4.26, "HSE06-D3(BJ)": 4.2, "rev-vdW-DF2": 3.42, "RPBE": 0.22, "ωB97M-V": 4.54}, {"member": "fluorinated α-Al₂O₃(0001), with 10.2 F per nm²", "note": "[Al with 3 CH₃COO] → [vacancy] + Al(CH₃COO)₃. It starts from a rebuilt surface, 0.97 eV below the prepared one in r²SCAN+rVV10, in which the Al atom has moved 5.5 Å and has 3 F and 3 O as neighbours. With 3 CH₃COO, 1 of the surface's own F has gone to a new site, and that state's energy includes this, on which the methods can differ much. Its own record lists a doubt.", "r²SCAN+rVV10": 5.58, "HSE06-D3(BJ)": 5.6, "rev-vdW-DF2": 5.0, "RPBE": 2.95, "ωB97M-V": 5.59}, {"member": "fluorinated α-Al₂O₃(0001), with 15.3 F per nm²", "note": "[Al with 3 CH₃COO] → [vacancy] + Al(CH₃COO)₃. With 3 CH₃COO, the Al atom has moved 1.7 Å from its site, and is already partly removed. Its own record lists a doubt.", "r²SCAN+rVV10": 3.79, "HSE06-D3(BJ)": 3.56, "rev-vdW-DF2": 3.17, "RPBE": 0.29, "ωB97M-V": 3.91}, {"member": "fluorinated β-Ga₂O₃(010), with 11.6 F per nm²", "note": "[Ga with 3 CH₃COO] → [vacancy] + Ga(CH₃COO)₃. By a learned potential, the surface with 3 CH₃COO on its Ga atom and 3 F fewer is metastable by about 1.2 eV. In r²SCAN+rVV10 the vacancy can heal by 1.2 eV. The whole face can rebuild to a lower form.", "r²SCAN+rVV10": 5.69, "HSE06-D3(BJ)": 5.16, "rev-vdW-DF2": 4.52, "RPBE": 1.55, "ωB97M-V": 5.74}, {"member": "α-AlF₃(01-12) at its fivefold site", "note": "[Al with 3 CH₃COO] → [vacancy] + Al(CH₃COO)₃. With 3 CH₃COO, 1 of the surface's own F has gone to a new site, and that state's energy includes this, on which the methods can differ much. By a learned potential, the surface with 3 CH₃COO on its Al atom and 3 F fewer is metastable by about 1.9 eV. In r²SCAN+rVV10 the vacancy can heal by 0.7 eV.", "r²SCAN+rVV10": 5.8, "HSE06-D3(BJ)": 5.06, "rev-vdW-DF2": 4.7, "RPBE": 1.32, "ωB97M-V": 5.73}, {"member": "α-AlF₃(01-12) at its sixfold site", "note": "[Al with 3 CH₃COO] → [vacancy] + Al(CH₃COO)₃. By a learned potential, the surface with 3 CH₃COO on its Al atom and 3 F fewer is metastable by about 1.3 eV. In r²SCAN+rVV10 the vacancy can heal by 0.8 eV.", "r²SCAN+rVV10": 6.86, "HSE06-D3(BJ)": 6.23, "rev-vdW-DF2": 5.75, "RPBE": 2.54, "ωB97M-V": 6.74}, {"member": "α-AlF₃(01-12) with one added AlF₃ unit", "note": "No reliable value was found."}, {"member": "β-ZrF₄(100)", "note": "[Zr with 3 CH₃COO] → [vacancy] + ZrF(CH₃COO)₃.", "r²SCAN+rVV10": 5.1, "HSE06-D3(BJ)": 4.76, "rev-vdW-DF2": 3.93, "RPBE": 0.52, "ωB97M-V": 5.24}, {"member": "β-ZrF₄(100) with one added ZrF₄ unit", "note": "[Zr with 3 CH₃COO] → [vacancy] + ZrF(CH₃COO)₃. It starts from a rebuilt surface, 0.06 eV below the prepared one in r²SCAN+rVV10, in which the Zr atom has 6 F as neighbours. HSE06-D3(BJ), rev-vdW-DF2 and above all RPBE put the prepared surface below the rebuilt one, which shifts their values wherever only one side is rebuilt. Its own record lists a doubt.", "r²SCAN+rVV10": 3.67, "HSE06-D3(BJ)": 3.34, "rev-vdW-DF2": 2.88, "RPBE": 0.14, "ωB97M-V": 3.82}], "agreement": {"margin": 0.03, "all methods but RPBE": {"on_each_member's_sign": {"agree": 14, "disagree": 0}, "on_each_pair's_order": {"agree": 76, "disagree": 13, "too_close_to_tell": 2}}, "all methods": {"on_each_member's_sign": {"agree": 14, "disagree": 0}, "on_each_pair's_order": {"agree": 67, "disagree": 21, "too_close_to_tell": 3}}, "HSE06-D3(BJ) against r²SCAN+rVV10": {"on_each_member's_sign": {"agree": 14, "disagree": 0}, "on_each_pair's_order": {"agree": 78, "disagree": 10, "too_close_to_tell": 3}, "mean_difference": -0.289, "mean_absolute_difference_as_percent_of_the_mean_size": 6.3, "mean_absolute_difference_in_changes_between_members_as_percent_of_their_mean_size": 27.0}, "rev-vdW-DF2 against r²SCAN+rVV10": {"on_each_member's_sign": {"agree": 14, "disagree": 0}, "on_each_pair's_order": {"agree": 83, "disagree": 7, "too_close_to_tell": 1}, "mean_difference": -0.95, "mean_absolute_difference_as_percent_of_the_mean_size": 18.5, "mean_absolute_difference_in_changes_between_members_as_percent_of_their_mean_size": 24.8}, "ωB97M-V against r²SCAN+rVV10": {"on_each_member's_sign": {"agree": 14, "disagree": 0}, "on_each_pair's_order": {"agree": 83, "disagree": 4, "too_close_to_tell": 4}, "mean_difference": 0.122, "mean_absolute_difference_as_percent_of_the_mean_size": 3.1, "mean_absolute_difference_in_changes_between_members_as_percent_of_their_mean_size": 15.5}, "RPBE against r²SCAN+rVV10": {"on_each_member's_sign": {"agree": 14, "disagree": 0}, "on_each_pair's_order": {"agree": 72, "disagree": 16, "too_close_to_tell": 3}, "mean_difference": -3.86, "mean_absolute_difference_as_percent_of_the_mean_size": 75.2, "mean_absolute_difference_in_changes_between_members_as_percent_of_their_mean_size": 69.9}}}, {"quantity": "the energy of the whole removal from this site, in eV", "methods_and_checks": ["A model of a step in thermal atomic layer etching. Materials and reagents are varied systematically, so this pair needn't be a known or workable etch. Each value is the energy of its equation's right side less the left, so a large positive one is a very unfavourable step. What isn't in square brackets is a gas. Each gas is the one written molecule, though some would condense or form dimers, as those of Al and Ga do strongly. Plane-wave PAW DFT, with no zero-point terms. Learned potentials proposed the structures, r²SCAN+rVV10 converged them, and any other method is a single point on those. RPBE has no dispersion term, so can put a state that dispersion binds, as it does a large adsorbed molecule, far too high. This sort missed our check against the temperatures at which chlorosilanes and TiCl₄ begin to etch fluoride powders, which tests only an order. Over 17 cases, the energy of an atom's whole removal from one flat face in r²SCAN+rVV10 put 28 of 38 like pairs (74%) in the measured order, where the mark was 75% and chance gives 50%. Those cases rest on seven slabs, and no other ligand or sort of surface was tested. With two or more ligands on the atom, one search alone can miss a far lower form. "], "members": [{"member": "HfF₄(100)", "note": "[surface] + 3 CH₃COOH → [vacancy] + HfF(CH₃COO)₃ + 3 HF.", "r²SCAN+rVV10": 3.74, "HSE06-D3(BJ)": 3.4, "rev-vdW-DF2": 3.02, "RPBE": 1.74, "ωB97M-V": 3.7}, {"member": "LaF₃(0001)", "note": "[surface] + 3 CH₃COOH → [vacancy] + La(CH₃COO)₃ + 3 HF.", "r²SCAN+rVV10": 6.02, "HSE06-D3(BJ)": 5.51, "rev-vdW-DF2": 5.19, "RPBE": 3.28, "ωB97M-V": 6.11}, {"member": "ScF₃(100) at its fivefold site", "note": "[surface] + 3 CH₃COOH → [vacancy] + Sc(CH₃COO)₃ + 3 HF. In r²SCAN+rVV10 the vacancy can heal by 0.5 eV. Its own record lists a doubt.", "r²SCAN+rVV10": 4.45, "HSE06-D3(BJ)": 4.95, "rev-vdW-DF2": 4.42, "RPBE": 4.64, "ωB97M-V": 4.47}, {"member": "SnF₄(001)", "note": "[surface] + 3 CH₃COOH → [vacancy] + SnF(CH₃COO)₃ + 3 HF.", "r²SCAN+rVV10": 3.77, "HSE06-D3(BJ)": 3.42, "rev-vdW-DF2": 2.65, "RPBE": 1.43, "ωB97M-V": 3.6}, {"member": "fluorinated bixbyite In₂O₃(111), with 3.4 F per nm²", "note": "[surface] + 3 CH₃COOH → [vacancy] + In(CH₃COO)₃ + 3 HF.", "r²SCAN+rVV10": 5.06, "HSE06-D3(BJ)": 4.7, "rev-vdW-DF2": 4.19, "RPBE": 2.99, "ωB97M-V": 5.16}, {"member": "fluorinated monoclinic HfO₂(-111), with 18.3 F per nm²", "note": "[surface] + 3 CH₃COOH → [vacancy] + HfF(CH₃COO)₃ + 3 HF. It starts from a rebuilt surface, 1.19 eV below the prepared one in r²SCAN+rVV10, in which the Hf atom has already come out onto the surface, 6.3 Å from its site, and has 6 F as neighbours. An O and an F have also traded sites 8 Å from that atom, which gives 0.2 eV of that gain. The whole face can rebuild to a lower form. Its own record lists a doubt.", "r²SCAN+rVV10": 2.87, "HSE06-D3(BJ)": 2.76, "rev-vdW-DF2": 2.51, "RPBE": 1.96, "ωB97M-V": 2.88}, {"member": "fluorinated monoclinic ZrO₂(-111), with 18.0 F per nm²", "note": "[surface] + 3 CH₃COOH → [vacancy] + ZrF(CH₃COO)₃ + 3 HF. It starts from a rebuilt surface, 0.85 eV below the prepared one in r²SCAN+rVV10, in which the Zr atom has already come out onto the surface, 6.4 Å from its site, and has 6 F as neighbours. An O and an F have also traded sites 8 Å from that atom, which gives 0.2 eV of that gain. The whole face can rebuild to a lower form. Its own record lists a doubt.", "r²SCAN+rVV10": 2.87, "HSE06-D3(BJ)": 2.76, "rev-vdW-DF2": 2.52, "RPBE": 1.94, "ωB97M-V": 2.88}, {"member": "fluorinated α-Al₂O₃(0001), with 10.2 F per nm²", "note": "[surface] + 3 CH₃COOH → [vacancy] + Al(CH₃COO)₃ + 3 HF. It starts from a rebuilt surface, 0.97 eV below the prepared one in r²SCAN+rVV10, in which the Al atom has moved 5.5 Å and has 3 F and 3 O as neighbours. Its own record lists a doubt.", "r²SCAN+rVV10": 4.01, "HSE06-D3(BJ)": 3.88, "rev-vdW-DF2": 3.66, "RPBE": 3.03, "ωB97M-V": 3.88}, {"member": "fluorinated α-Al₂O₃(0001), with 15.3 F per nm²", "note": "[surface] + 3 CH₃COOH → [vacancy] + Al(CH₃COO)₃ + 3 HF. Its own record lists a doubt.", "r²SCAN+rVV10": 4.42, "HSE06-D3(BJ)": 4.19, "rev-vdW-DF2": 3.78, "RPBE": 2.62, "ωB97M-V": 4.24}, {"member": "fluorinated β-Ga₂O₃(010), with 11.6 F per nm²", "note": "[surface] + 3 CH₃COOH → [vacancy] + Ga(CH₃COO)₃ + 3 HF. In r²SCAN+rVV10 the vacancy can heal by 1.2 eV. The whole face can rebuild to a lower form.", "r²SCAN+rVV10": 4.09, "HSE06-D3(BJ)": 3.59, "rev-vdW-DF2": 3.31, "RPBE": 2.0, "ωB97M-V": 4.09}, {"member": "α-AlF₃(01-12) at its fivefold site", "note": "[surface] + 3 CH₃COOH → [vacancy] + Al(CH₃COO)₃ + 3 HF. In r²SCAN+rVV10 the vacancy can heal by 0.7 eV.", "r²SCAN+rVV10": 5.25, "HSE06-D3(BJ)": 4.82, "rev-vdW-DF2": 4.53, "RPBE": 3.41, "ωB97M-V": 5.04}, {"member": "α-AlF₃(01-12) at its sixfold site", "note": "[surface] + 3 CH₃COOH → [vacancy] + Al(CH₃COO)₃ + 3 HF. In r²SCAN+rVV10 the vacancy can heal by 0.8 eV.", "r²SCAN+rVV10": 5.32, "HSE06-D3(BJ)": 4.89, "rev-vdW-DF2": 4.59, "RPBE": 3.49, "ωB97M-V": 5.1}, {"member": "α-AlF₃(01-12) with one added AlF₃ unit", "note": "[surface] + 3 CH₃COOH → [vacancy] + Al(CH₃COO)₃ + 3 HF. Its own record lists a doubt.", "r²SCAN+rVV10": 3.07, "HSE06-D3(BJ)": 2.78, "rev-vdW-DF2": 2.62, "RPBE": 1.99, "ωB97M-V": 2.89}, {"member": "β-ZrF₄(100)", "note": "[surface] + 3 CH₃COOH → [vacancy] + ZrF(CH₃COO)₃ + 3 HF.", "r²SCAN+rVV10": 3.66, "HSE06-D3(BJ)": 3.4, "rev-vdW-DF2": 2.99, "RPBE": 1.7, "ωB97M-V": 3.66}, {"member": "β-ZrF₄(100) with one added ZrF₄ unit", "note": "[surface] + 3 CH₃COOH → [vacancy] + ZrF(CH₃COO)₃ + 3 HF. It starts from a rebuilt surface, 0.06 eV below the prepared one in r²SCAN+rVV10, in which the Zr atom has 6 F as neighbours. HSE06-D3(BJ), rev-vdW-DF2 and above all RPBE put the prepared surface below the rebuilt one, which shifts their values wherever only one side is rebuilt. Its own record lists a doubt.", "r²SCAN+rVV10": 2.31, "HSE06-D3(BJ)": 1.83, "rev-vdW-DF2": 1.64, "RPBE": 0.18, "ωB97M-V": 2.29}], "agreement": {"margin": 0.03, "all methods but RPBE": {"on_each_member's_sign": {"agree": 15, "disagree": 0}, "on_each_pair's_order": {"agree": 91, "disagree": 7, "too_close_to_tell": 7}}, "all methods": {"on_each_member's_sign": {"agree": 15, "disagree": 0}, "on_each_pair's_order": {"agree": 77, "disagree": 21, "too_close_to_tell": 7}}, "HSE06-D3(BJ) against r²SCAN+rVV10": {"on_each_member's_sign": {"agree": 15, "disagree": 0}, "on_each_pair's_order": {"agree": 94, "disagree": 4, "too_close_to_tell": 7}, "mean_difference": -0.269, "mean_absolute_difference_as_percent_of_the_mean_size": 8.3, "mean_absolute_difference_in_changes_between_members_as_percent_of_their_mean_size": 20.6}, "rev-vdW-DF2 against r²SCAN+rVV10": {"on_each_member's_sign": {"agree": 15, "disagree": 0}, "on_each_pair's_order": {"agree": 97, "disagree": 3, "too_close_to_tell": 5}, "mean_difference": -0.619, "mean_absolute_difference_as_percent_of_the_mean_size": 15.3, "mean_absolute_difference_in_changes_between_members_as_percent_of_their_mean_size": 24.6}, "ωB97M-V against r²SCAN+rVV10": {"on_each_member's_sign": {"agree": 15, "disagree": 0}, "on_each_pair's_order": {"agree": 97, "disagree": 3, "too_close_to_tell": 5}, "mean_difference": -0.0613, "mean_absolute_difference_as_percent_of_the_mean_size": 2.3, "mean_absolute_difference_in_changes_between_members_as_percent_of_their_mean_size": 10.3}, "RPBE against r²SCAN+rVV10": {"on_each_member's_sign": {"agree": 15, "disagree": 0}, "on_each_pair's_order": {"agree": 81, "disagree": 19, "too_close_to_tell": 5}, "mean_difference": -1.63, "mean_absolute_difference_as_percent_of_the_mean_size": 40.9, "mean_absolute_difference_in_changes_between_members_as_percent_of_their_mean_size": 66.6}}}, {"quantity": "the energy of the whole removal from the bulk crystal, in eV", "methods_and_checks": ["A model of a step in thermal atomic layer etching. Materials and reagents are varied systematically, so this pair needn't be a known or workable etch. Each value is the energy of its equation's right side less the left, so a large positive one is a very unfavourable step. What isn't in square brackets is a gas. Each gas is the one written molecule, though some would condense or form dimers, as those of Al and Ga do strongly. Plane-wave PAW DFT, with no zero-point terms. Learned potentials proposed the structures, r²SCAN+rVV10 converged them, and any other method is a single point on those. RPBE has no dispersion term, so can put a state that dispersion binds, as it does a large adsorbed molecule, far too high. This sort missed our check against the temperatures at which chlorosilanes and TiCl₄ begin to etch fluoride powders, which tests only an order. Over 17 cases, the energy of an atom's whole removal from one flat face in r²SCAN+rVV10 put 28 of 38 like pairs (74%) in the measured order, where the mark was 75% and chance gives 50%. Those cases rest on seven slabs, and no other ligand or sort of surface was tested. With two or more ligands on the atom, one search alone can miss a far lower form. "], "members": [{"member": "HfF₄(100)", "note": "[Hf's share of the crystal] + 3 CH₃COOH → HfF(CH₃COO)₃ + 3 HF. It doesn't depend on the face.", "r²SCAN+rVV10": 2.82, "HSE06-D3(BJ)": 2.55, "rev-vdW-DF2": 2.3, "RPBE": 1.42, "ωB97M-V": 2.78}, {"member": "LaF₃(0001)", "note": "[La's share of the crystal] + 3 CH₃COOH → La(CH₃COO)₃ + 3 HF. It doesn't depend on the face.", "r²SCAN+rVV10": 4.29, "HSE06-D3(BJ)": 4.04, "rev-vdW-DF2": 3.8, "RPBE": 2.61, "ωB97M-V": 4.34}, {"member": "ScF₃(100) at its fivefold site", "note": "[Sc's share of the crystal] + 3 CH₃COOH → Sc(CH₃COO)₃ + 3 HF. It doesn't depend on the face. Its own record lists a doubt.", "r²SCAN+rVV10": 3.17, "HSE06-D3(BJ)": 3.12, "rev-vdW-DF2": 2.91, "RPBE": 2.55, "ωB97M-V": 3.17}, {"member": "SnF₄(001)", "note": "[Sn's share of the crystal] + 3 CH₃COOH → SnF(CH₃COO)₃ + 3 HF. It doesn't depend on the face.", "r²SCAN+rVV10": 1.34, "HSE06-D3(BJ)": 1.12, "rev-vdW-DF2": 0.84, "RPBE": 0.26, "ωB97M-V": 1.27}, {"member": "α-AlF₃(01-12) at its fivefold site", "note": "[Al's share of the crystal] + 3 CH₃COOH → Al(CH₃COO)₃ + 3 HF. It doesn't depend on the face.", "r²SCAN+rVV10": 2.99, "HSE06-D3(BJ)": 2.73, "rev-vdW-DF2": 2.6, "RPBE": 1.98, "ωB97M-V": 2.83}, {"member": "α-AlF₃(01-12) at its sixfold site", "note": "[Al's share of the crystal] + 3 CH₃COOH → Al(CH₃COO)₃ + 3 HF. It doesn't depend on the face.", "r²SCAN+rVV10": 2.99, "HSE06-D3(BJ)": 2.73, "rev-vdW-DF2": 2.6, "RPBE": 1.98, "ωB97M-V": 2.83}, {"member": "α-AlF₃(01-12) with one added AlF₃ unit", "note": "[Al's share of the crystal] + 3 CH₃COOH → Al(CH₃COO)₃ + 3 HF. It doesn't depend on the face. Its own record lists a doubt.", "r²SCAN+rVV10": 2.99, "HSE06-D3(BJ)": 2.73, "rev-vdW-DF2": 2.6, "RPBE": 1.98, "ωB97M-V": 2.83}, {"member": "β-ZrF₄(100)", "note": "[Zr's share of the crystal] + 3 CH₃COOH → ZrF(CH₃COO)₃ + 3 HF. It doesn't depend on the face.", "r²SCAN+rVV10": 2.8, "HSE06-D3(BJ)": 2.58, "rev-vdW-DF2": 2.31, "RPBE": 1.42, "ωB97M-V": 2.79}, {"member": "β-ZrF₄(100) with one added ZrF₄ unit", "note": "[Zr's share of the crystal] + 3 CH₃COOH → ZrF(CH₃COO)₃ + 3 HF. It doesn't depend on the face. Its own record lists a doubt.", "r²SCAN+rVV10": 2.8, "HSE06-D3(BJ)": 2.58, "rev-vdW-DF2": 2.31, "RPBE": 1.42, "ωB97M-V": 2.79}], "agreement": {"margin": 0.03, "all methods but RPBE": {"on_each_member's_sign": {"agree": 9, "disagree": 0}, "on_each_pair's_order": {"agree": 30, "disagree": 0, "too_close_to_tell": 6}}, "all methods": {"on_each_member's_sign": {"agree": 9, "disagree": 0}, "on_each_pair's_order": {"agree": 30, "disagree": 0, "too_close_to_tell": 6}}, "HSE06-D3(BJ) against r²SCAN+rVV10": {"on_each_member's_sign": {"agree": 9, "disagree": 0}, "on_each_pair's_order": {"agree": 30, "disagree": 0, "too_close_to_tell": 6}, "mean_difference": -0.223, "mean_absolute_difference_as_percent_of_the_mean_size": 7.7, "mean_absolute_difference_in_changes_between_members_as_percent_of_their_mean_size": 8.3}, "rev-vdW-DF2 against r²SCAN+rVV10": {"on_each_member's_sign": {"agree": 9, "disagree": 0}, "on_each_pair's_order": {"agree": 30, "disagree": 0, "too_close_to_tell": 6}, "mean_difference": -0.436, "mean_absolute_difference_as_percent_of_the_mean_size": 15.0, "mean_absolute_difference_in_changes_between_members_as_percent_of_their_mean_size": 12.4}, "ωB97M-V against r²SCAN+rVV10": {"on_each_member's_sign": {"agree": 9, "disagree": 0}, "on_each_pair's_order": {"agree": 30, "disagree": 0, "too_close_to_tell": 6}, "mean_difference": -0.0622, "mean_absolute_difference_as_percent_of_the_mean_size": 2.5, "mean_absolute_difference_in_changes_between_members_as_percent_of_their_mean_size": 12.5}, "RPBE against r²SCAN+rVV10": {"on_each_member's_sign": {"agree": 9, "disagree": 0}, "on_each_pair's_order": {"agree": 30, "disagree": 0, "too_close_to_tell": 6}, "mean_difference": -1.17, "mean_absolute_difference_as_percent_of_the_mean_size": 40.4, "mean_absolute_difference_in_changes_between_members_as_percent_of_their_mean_size": 48.4}}}]}